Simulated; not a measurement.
{"formula": "KRuF6", "space_group": "R-3m", "property": "electronic permittivity and Born charges", "method": {"name": "HSE06 perturbation theory, with the ions held, on the structure from r²SCAN, in its magnetic order", "program": "dft", "known_error": "In our tests of HSE06 on 15 magnetic insulators, beside four in which it gave no value or didn't finish, the electronic permittivity was typically 6% from the measured one, and no crystal's mean error was much over 10%, except in two compounds of Eu, whose values were 20 and 51% too high, but no tested crystal had a moment on a 4d or 5d metal."}, "notes": ["The indices and the reflectance, at normal incidence, hold well below the gap and above the vibrations, and the polarisability is by Clausius and Mossotti's relation. A single permittivity is a mean over directions, and the single index and the reflectance follow from the mean electronic permittivity. The principal indices are listed lowest first, and the birefringence is their spread.", "Tensors have x along a and y in the plane of a and b, and a Born tensor is that of the atom at its site's listed position, with a row for each direction of the field.", "The remaining notes are on the crystal's structure and ground state.", "r²SCAN can choose the wrong magnetic order, or give one to a crystal that really has none."], "caution": "Some of these results are doubtful; see the notes after them.", "structure": {"cell": {"a": 7.52, "c": 7.303}, "sites": [["K", "3a", 0, 0, 0], ["Ru", "3b", 0, 0, 0.5], ["F", "18h", 0.1155, 0.8845, 0.6515]], "relaxed_in": "r²SCAN", "starting_structure": "a calculated one from the Materials Project"}, "values": {"electronic_permittivity": 2.31, "refractive_index": 1.52, "principal_refractive_indices": [1.511, 1.511, 1.539], "birefringence": 0.029, "reflectance_below_the_gap": 0.043, "electronic_polarisability_Å3_per_formula_unit": 8.66, "electronic_permittivity_tensor": [[2.28, 0, 0], [0, 2.28, 0], [0, 0, 2.37]], "born_charges_e": [{"site": "K", "mean": 1.33, "tensor": [[1.31, 0, 0], [0, 1.31, 0], [0, 0, 1.36]]}, {"site": "Ru", "mean": 4.33, "tensor": [[4.21, 0, 0], [0, 4.21, 0], [0, 0, 4.58]]}, {"site": "F", "mean": -0.94, "tensor": [[-1.15, 0.39, -0.57], [0.39, -0.69, 0.33], [-0.58, 0.33, -0.99]]}]}, "ground_state": {"method": "r²SCAN", "program": "dft", "energy_above_hull_meV_per_atom": 0, "magnetic_order": "antiferromagnetic"}, "notes_on_the_results": {"notes": ["The structure's stability wasn't tested in HSE06. In r²SCAN a vibration at Γ is imaginary, at 42i cm⁻¹.", "The remaining notes are on the crystal's structure and ground state.", "Without a U, the gap in r²SCAN of a compound with moments on an open d shell can be several times too narrow.", "The ground state leaves out spin–orbit coupling, which is strong on Ru, and can change or remove the moments, and with them the order and any gap."]}, "run_times": {"this_property": ["HSE06 single point (16 atoms, 3×3×3 k-mesh, spin-polarised): 18 s on 16 vCPUs (AMD EPYC).", "HSE06 DFPT permittivity and Born charges with their ground state (16 atoms, 3×3×3 k-mesh, further k-points of its own for the field's response, spin-polarised): 1.7 min on 32 vCPUs (AMD EPYC).", "Together these used 59 vCPU-minutes."]}}